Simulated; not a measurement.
{"what": "Modifying a surface, as before an etch: added S, on bare NbN(100)", "coverage": "6 S atoms in the cell, which is 7.7 per nm², or 3/4 for each (1×1) cell of the unreconstructed face", "series": "The coverage changes, through 1, 2, 4, 6, 8 and 12 in the cell.", "method": "Plane-wave PAW DFT in our DFT code, with a smooth cutoff centred on 570 eV, a shifted 4×4 mesh, a dipole correction, and Gaussian smearing of 0.2 eV, extrapolated to zero. Slabs and gases were relaxed in r²SCAN+rVV10. RPBE and rev-vdW-DF2 are single points on the r²SCAN+rVV10 structures and lattice, and of those only rev-vdW-DF2 has dispersion. The cell keeps the untreated lattice, so a modified layer can be strained. Energies have no zero-point, thermal or spin–orbit terms, and none is a barrier. Each slab's energy had a search for lower electronic states, spin-polarised ones included. Each gas is the lowest of a few shapes, in each functional's own lowest spin, which needn't be the measured ground state.", "starting_surface": "Nb₃₂N₃₂, over 77.5 Å². The slab was cut from the bulk crystal, with 4 atomic layers. The lowest 2 are held at the bulk's places.", "search": "Basin hopping with short anneals, on the learned potentials PET-MAD-XS and PET-MAD-S (1.6), which have no spin, tried 6,775 structures, with the added atoms on the surface, in its bonds and beneath it. From the lowest, 200 more were tried on another learned potential. The lowest structures with other added elements were also tried here, first on a learned potential. The surface's own atoms could move, but none was added or lost. A structure didn't count if a molecule had come off, if two like added atoms had bonded, if one lay among the held atoms, or if it stood over 6 Å above the starting top. DFT calculated 19 of them and relaxed 10, with PET-MAD-S choosing the optimiser's steps. DFT ranked them without spin, apart from the few that had a search for lower states, and then tried 17 of the others again with spin. The lowest in this cell needn't be the real surface's form, nor one that it can reach.", "known_errors": "This surface's values haven't been checked against measurements. On elemental metals, r²SCAN+rVV10 overbound 14 measured adatoms by a mean 12% of their bonds (0.41 eV), and RPBE erred by 5%. Against nine measured enthalpies of reactions among main-group gases, the bare electronic energies were off by a mean 2% (0.16 eV) in r²SCAN+rVV10, 8% in RPBE, 5% in rev-vdW-DF2 and 2% in HSE06. Against four of tungsten's fluorides, which also lack spin–orbit coupling, r²SCAN+rVV10 overbound by a mean 7% (0.9 eV). Removal energies haven't been checked against measurements, and aren't etch rates. They can jump by several eV between coverages, with how well the hole heals. Of about 1,600 whose remaining atoms another calculation also reached, a fifth were over 10% lower with the rest in its lowest known form. RPBE's removal energies can be far below the others'. In one test each on Si, TiN and HfO₂, relaxing the slabs in RPBE at its own volume raised them by 1, 5 and 19% (up to 0.65 eV), which closed under a fifth of that difference. A second search, twice as hard and from another seed, ended over 0.05 eV a cell above or below the first in 3 of 78 plain overlayers, and in 33 of 76 rebuilt layers. Those 33 differed by a median 3% of the mean reaction energy (0.04 eV), and four by over 10%. On the same structures and one k-point, VASP differed from our DFT code by a mean 0.7% in both 173 reaction energies (0.01 eV) and 100 removal energies (0.03 eV). Lower structures can still have been missed. A rebuilt layer's shift of levels depends on the structure that its search ended in, which all the methods share. In 76 such layers a second search moved it by a mean 22% (0.24 eV) in r²SCAN+rVV10, and by up to 2 eV, with a change of sign. It moved 78 plain overlayers' shifts by a mean 4%, and seven of those by 0.05 to 0.5 eV.", "doubts": ["Some of these results are doubtful; see the notes after them."], "lowest_structure_in_r²SCAN+rVV10": "Back bonds broken in the cell: 14. Added atoms that lie beneath a neighbour: 0. Atoms other than H, N, O, S and halogens that lie over 1.2 Å from the starting places that they best match: 4 Nb (up to 2.0 Å). New bonds among the surface's own atoms: 4 Nb–N.", "reaction_energies_eV (negative is downhill)": [{"reaction": "1/2 S₂(g) → S(surface)", "mean_from_the_starting_surface": {"r²SCAN+rVV10": -2.13, "RPBE": -1.5, "rev-vdW-DF2": -1.89}, "methods_on_its_sign": "they agree", "mean_from_4_to_6_in_the_cell": {"r²SCAN+rVV10": -2.12, "RPBE": -1.26, "rev-vdW-DF2": -1.84}}, {"reaction": "S(g) → S(surface)", "mean_from_the_starting_surface": {"r²SCAN+rVV10": -4.55, "RPBE": -3.84, "rev-vdW-DF2": -4.35}, "methods_on_its_sign": "they agree"}, {"reaction": "H₂S(g) → S(surface) + H₂(g)", "mean_from_the_starting_surface": {"r²SCAN+rVV10": -1.31, "RPBE": -0.73, "rev-vdW-DF2": -1.13}, "methods_on_its_sign": "they agree"}], "taking_off_an_atom": {"about": "The energy to take one atom of the surface into the gas, alone or with ligands from within 5 Å. PET-MAD-S ranked up to 12 unlike atoms that have enough within that reach, mostly with only their own and the nearest others, and DFT relaxed what the easiest of those left behind. That had no further search, so each value is an upper bound on its reaction's energy in this cell. A lone atom was taken from a modified site. Bonds and moves are net changes, since a like atom can drop into the hole. Only these products were tried.", "from_this_surface": [{"leaves_as": "Nb(g)", "its_unpaired_electrons_in_r²SCAN+rVV10": 5, "energy_eV": {"r²SCAN+rVV10": 8.98, "RPBE": 8.01, "rev-vdW-DF2": 9.56}, "methods_on_the_sign": "they agree", "bonds_cut": {"Nb–N": 4, "Nb–S": 1}, "atoms_tried": 5, "largest_move_of_the_rest_Å": 0.89}], "from_the_starting_surface": [{"leaves_as": "Nb(g)", "its_unpaired_electrons_in_r²SCAN+rVV10": 5, "energy_eV": {"r²SCAN+rVV10": 8.64, "RPBE": 7.92, "rev-vdW-DF2": 9.38}, "methods_on_the_sign": "they agree", "bonds_cut": {"Nb–N": 5}, "atoms_tried": 1, "largest_move_of_the_rest_Å": 0.2}]}, "the_modified_layer": {"about": "All in r²SCAN+rVV10, as means over each group. For the surface's own atoms, two numbers are the values before and after the modification. Bonds are judged by distance. A back bond joins two of the starting surface's atoms, other than H and terminal groups, and counts as broken once it's 25% longer or another atom has gone into it. ICOHP (more negative for a stronger covalent bond, and not a bond energy) and the bond order ICOBI come from our DFT code's own, still provisional projection, and compare only between bonds of the same elements. Bader's charges are left out where their basins are in doubt. Löwdin's depend on the projection, and show only trends.", "added_atoms": [{"atoms": "3 S, bonded to 3 Nb", "height_over_those_Å": 1.56, "Bader_charge_e": -0.93, "Löwdin_charge_e": -0.33, "S–Nb": {"length_Å": 2.523, "range_Å": [2.43, 2.66], "ICOHP_eV": -3.43, "ICOBI": 0.64}}, {"atoms": "3 S, bonded to 2 Nb", "height_over_those_Å": 1.58, "Bader_charge_e": -0.88, "Löwdin_charge_e": -0.31, "S–Nb": {"length_Å": 2.409, "ICOHP_eV": -4.34, "ICOBI": 0.83}}], "lowest_and_highest_added_atom_over_the_starting_top_Å": [1.94, 2.57], "mean_distance_to_the_nearest_like_added_atom_Å": {"S": 3.17}, "the_surface's_atoms": [{"atoms": "3 Nb, bonded to 1 S of the added atoms", "rise_Å": 0.36, "Bader_charge_e": [1.81, 1.71], "change_of_Löwdin_charge_e": -0.09, "back_bonds_an_atom": {"before": 5.0, "kept": 4.0, "broken": 1.0}, "kept_back_bonds": {"to": "N", "length_Å": [2.181, 2.189], "ICOHP_eV": [-3.81, -3.64], "ICOBI": [0.581, 0.548]}}, {"atoms": "3 Nb, bonded to 2 S of the added atoms", "rise_Å": 0.86, "Bader_charge_e": [1.81, 1.98], "change_of_Löwdin_charge_e": 0.03, "back_bonds_an_atom": {"before": 5.0, "kept": 3.3, "broken": 1.7}, "kept_back_bonds": {"to": "N", "length_Å": [2.208, 2.129], "ICOHP_eV": [-3.65, -4.32], "ICOBI": [0.549, 0.644]}}, {"atoms": "2 Nb, bonded to 3 S of the added atoms", "rise_Å": 1.27, "Bader_charge_e": [1.81, 1.99], "change_of_Löwdin_charge_e": -0.01, "back_bonds_an_atom": {"before": 5.0, "kept": 3.0, "broken": 2.0}, "kept_back_bonds": {"to": "N", "length_Å": [2.222, 2.197], "ICOHP_eV": [-3.57, -3.77], "ICOBI": [0.533, 0.553]}}], "broken_back_bonds_in_the_cell": 14}, "levels_eV": {"work_function_before_and_after": {"r²SCAN+rVV10": [3.18, 5.49], "RPBE": [3.0, 5.26], "rev-vdW-DF2": [3.56, 5.55]}, "its_change": {"r²SCAN+rVV10": 2.31, "RPBE": 2.26, "rev-vdW-DF2": 1.99}}, "other_structures": {"others_that_r²SCAN+rVV10_relaxed_to_within_0.01_to_0.2_eV_a_cell": 0, "some_with_other_sites_or_bonds (which needn't be the next lowest)": [{"r²SCAN+rVV10_energy_above_this_one_eV_a_cell": 0.21, "added_atoms": "4 S bonded to 3 Nb; 2 S bonded to 2 Nb. Broken bonds of the surface's own: 12. New ones: 4."}, {"r²SCAN+rVV10_energy_above_this_one_eV_a_cell": 0.24, "added_atoms": "4 S bonded to 3 Nb; 2 S bonded to 2 Nb. Broken bonds of the surface's own: 12. New ones: 3."}]}, "structure": {"about": "Relaxed in r²SCAN+rVV10, in Cartesian Å, and without its 32 deepest atoms.", "cell": [[8.805, 0.0, 0.0], [0.0, 8.805, 0.0], [0.0, 0.0, 26.0]], "added": ["S 6.47 6.47 11.33", "S 0.69 5.20 11.07", "S 5.20 0.69 11.07", "S 3.18 3.18 10.99", "S 1.65 8.15 10.70", "S 8.15 1.65 10.70"], "others": ["Nb 1.11 3.25 9.72", "Nb 3.25 1.11 9.72", "Nb 5.45 7.64 9.51", "Nb 7.64 5.45 9.51", "Nb 0.02 0.02 8.92", "Nb 2.03 6.48 8.86", "Nb 6.48 2.03 8.86", "Nb 4.14 4.14 8.71", "N 7.82 3.58 8.56", "N 3.58 7.82 8.56", "N 5.62 5.62 8.54", "N 1.45 1.45 8.51", "N 8.73 6.73 8.50", "N 6.73 8.73 8.50", "N 2.01 4.39 8.38", "N 4.39 2.01 8.38", "Nb 0.10 2.32 7.04", "Nb 2.33 0.10 7.04", "Nb 6.68 4.46 6.95", "Nb 4.46 6.68 6.95", "N 0.14 0.14 6.60", "N 2.22 6.71 6.55", "N 6.71 2.22 6.55", "Nb 8.74 6.68 6.41", "Nb 6.68 8.74 6.41", "Nb 2.35 4.40 6.40", "Nb 4.40 2.35 6.40", "N 4.57 4.57 6.35", "N 6.58 6.58 6.31", "N 2.23 2.23 6.28", "N 0.03 4.44 6.28", "N 4.44 0.03 6.28"]}, "notes_on_the_results": {"doubts": ["In r²SCAN+rVV10 the work function of the slab's held back has moved by -0.37 eV (11%), so the slab is thin for this layer."]}, "run_times": ["r²SCAN+rVV10 relaxation of the starting surface in our DFT code, with other functionals' single points (64 atoms): 2,398 s on 16 vCPUs (Intel Xeon).", "r²SCAN+rVV10 relaxations of a gas in our DFT code, with other functionals' single points, 5 runs (1 to 3 atoms): 29 to 966 s each on 8 vCPUs (AMD EPYC).", "relaxations with the treatment undone, on the learned potential PET-MAD-S (1.6): 27 s on 32 vCPUs (AMD EPYC 9755).", "r²SCAN+rVV10 relaxations of the surfaces that products leave behind, in our DFT code, with other functionals' single points, 2 runs (63 to 69 atoms): 1,122 to 1,307 s each on 32 vCPUs (AMD EPYC 9755, Intel Xeon 6975P-C).", "basin hopping on the learned potentials PET-MAD-XS and PET-MAD-S (1.6), 2 runs (70 atoms): 571 to 864 s each on 16 vCPUs (AMD EPYC, Intel Xeon).", "random changes to structures, with no calculation: 6 s on 4 vCPUs (AMD EPYC).", "relaxations with a learned potential, and not DFT, 2 runs (70 atoms): 2 to 31 s each on one shared H100.", "r²SCAN+rVV10 relaxations of a coverage's candidates in our DFT code, with other functionals' single points, 2 runs (70 atoms): 5,068 to 6,732 s each on 32 vCPUs (AMD EPYC 9755, Intel Xeon 6975P-C)."]}